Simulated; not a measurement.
{"formula": "SrPdO3", "space_group": "P6_3mc", "property": "lattice thermal conductivity", "of": {"temperature_K": 300}, "method": {"name": "harmonic phonons by finite displacements in r²SCAN", "program": "Our DFT code for the forces and phonopy 4.13 for the interpolation, with our own scripts for the force constants and sums", "known_error": "In our tests of r²SCAN, 11 of 136 crystals with a measured structure had an imaginary mode, and in 7 crystals whose lowest mode was at 20i to 73i cm⁻¹, VASP's lay within 9 cm⁻¹ of it."}, "notes": ["The remaining notes are on the crystal's structure and ground state.", "In our tests on compounds of Rh, Ir, Pd, Pt or Au with oxygen or a halogen, the gap in r²SCAN was typically 30 to 50% narrower than HSE06's, which may itself be too wide."], "caution": "Some of these results are doubtful; see the notes after them.", "structure": {"cell": {"a": 5.5, "c": 5.32}, "sites": [["Sr", "2b", "1/3", "2/3", 0], ["Pd", "2a", 0, 0, 0.123], ["O", "6c", 0.1576, 0.8424, 0.3698]], "relaxed_in": "r²SCAN", "starting_structure": "a calculated one from the Open Quantum Materials Database"}, "values": {"conductivity_W_per_m_K": null}, "ground_state": {"method": "r²SCAN", "program": "our DFT code", "energy_above_hull_meV_per_atom": 33, "magnetic_order": "none"}, "notes_on_the_results": {"notes": ["No conductivity was calculated, since the Boltzmann equation needs every phonon to be real.", "There are imaginary modes at 1 of the 4 wavevectors that were calculated. The lowest calculated mode is 113i cm⁻¹ at Γ. It has 100% of its kinetic energy on O, and moves the atoms mostly perpendicular to c. O moves furthest. So the crystal would distort at 0 K, unless zero-point motion prevents it. Heat can make such a structure stable, which harmonic phonons can't show.", "The remaining notes are on the crystal's structure and ground state.", "Another structure of this formula, one from OQMD in space group C222_1, lies 24 meV per atom below the crystal."]}, "run_times": {"this_property": ["Our DFT code, r²SCAN single point, 9 runs (10 atoms, 6×6×6 k-mesh): 17 to 39 s each on 4 vCPUs (Intel Xeon), summing to 4.8 min.", "Our DFT code, r²SCAN single point, 22 runs (20 atoms, 108 k-points): 13 to 49 s each on 16 vCPUs, summing to 11 min.", "Our DFT code, r²SCAN DFPT permittivity and Born charges with their ground state (10 atoms, 5×5×5 k-mesh, further k-points of its own for the field's response): 18 s on 16 vCPUs (Intel Xeon).", "phonopy, phonon spectrum and thermal properties from given force constants (10 atoms): 4 s on 4 vCPUs (AMD EPYC).", "phonopy, phonon density of states from given force constants (10 atoms): 2 s on 4 vCPUs (AMD EPYC).", "Together these used 3.3 vCPU-hours."]}}